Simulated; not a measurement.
{"formula": "MnS", "space_group": "Fm-3m", "property": "a calculation that gave no result", "of": {"calculation": "a search for hops corrected by DFT", "settings": {"ion": "Mn", "by": "interstitial", "directions": 1}}, "method": {"name": "a search for hops corrected by DFT, for the crystal as relaxed in r²SCAN", "program": "UPET 0.3.1, and the DFT code"}, "notes": ["The remaining notes are on the crystal's structure and ground state.", "A real form can lie above another if it is made at high pressure or temperature. DFT can also misrank two forms, as r²SCAN puts rutile above anatase, and hcp Co above bcc.", "The competing phase MnS in space group F-43m has its ions in tetrahedra, and isn't the usual form, which is rock salt.", "r²SCAN can choose the wrong magnetic order, or give one to a crystal that really has none."], "caution": "The crystal's structure or ground state is in some doubt; see the notes after the results.", "structure": {"cell": {"a": 5.168}, "sites": [["Mn", "4a", 0, 0, 0], ["S", "4b", 0.5, 0.5, 0.5]], "relaxed_in": "r²SCAN", "starting_structure": "a measured one from the Crystallography Open Database"}, "ground_state": {"method": "r²SCAN", "program": "dft", "energy_above_hull_meV_per_atom": 45, "magnetic_order": "antiferromagnetic"}, "notes_on_the_results": {"notes": ["No barrier is given for interstitial Mn, since DFT moves the saddle's atoms so far from the learned potential's places that it may be another one. The search ran in the learned potential PET-OMat, in a supercell of 64 atoms that repeats every 10.3 Å, with the crystal's lattice held. The interstitial is made by adding Mn²⁺, against a uniform background charge. As the potential relaxes it, without DFT, the interstitial can rest in several forms. Form A is at (0.25, 0.25, 0.25), with 4 S at 2.27 Å and 4 Mn at 2.51 Å. Form B, which is 0.46 eV higher, is a pair of Mn atoms 2.21 Å apart that share one Mn site. In r²SCAN, with the potential's correction for the cell's size, form A is the lowest, and form B is 0.45 eV higher. Energies are counted from the interstitial's lowest form, and the potential's values, with the same correction for the cell's size, are in brackets. Those values, all of the potential's other figures below and the lengths of the hops come from structures that the potential relaxed and DFT didn't. The interstitial's hop calculated in r²SCAN is one from form A to form B, in which 2 atoms move together, by 1.12 and 1.11 Å, with its saddle at 0.43 eV (0.47). The potential's own energies, on structures that it relaxed and DFT didn't, give 0.47 eV. Taken as they stand, DFT's give a path in all three directions at 0.45 eV, which includes 0.00 eV for the cell's size, from structures that the potential relaxed and DFT didn't. That figure fails a check, so it may be far off, and doesn't count as a value. For such a defect a potential can be much farther from DFT than for a simple ion in a salt. In the supercell the potential has 0.47 eV for the saddle that limits its own easiest path, and on the same structures, with no atom moved, a second potential, MACE-MPA-0, has 0.62 eV.", "The remaining notes are on the crystal's structure and ground state.", "The crystal lies 45 meV per atom above another structure of this formula, a measured one (COD 9008854) in space group F-43m.", "In its magnetic order, a distortion strains the crystal by up to 0.4%, which is averaged out in the structure that is given.", "Without a U, the gap in r²SCAN of a compound with moments on an open d shell can be several times too narrow."]}, "run_times": {"this_calculation": ["The learned potential PET-OMat, relaxations and nudged elastic bands for an interstitial's hops, then single points of the smaller cell in MACE-MPA-0 (65 atoms, at least 1 path, minima and saddles relaxed again with 257 atoms): 1.7 min on 16 vCPUs (Intel Xeon).", "The learned potential PET-OMat, finite-difference Hessian to precondition DFT's steps, 3 runs (65 atoms): 40 to 43 s each on 4 vCPUs (AMD EPYC), summing to 2.1 min.", "r²SCAN single point, 20 runs (65 atoms, 1 k-point, spin-polarised, charged cell): 17 to 34 s each on 4 vCPUs (AMD EPYC), summing to 7.6 min.", "Together these used 66 vCPU-minutes."]}}